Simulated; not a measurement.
{"formula": "Ba2SrTeO6", "space_group": "R-3", "property": "surface energy and band edges", "of": {"face": "(0 0 0 1)", "termination": "half a plane of Sr, with Ba at 1.21 Å beneath it as cut"}, "method": {"name": "r²SCAN on a slab, with HSE06 for the band edges that are marked so", "program": "dft", "known_error": "In our tests on ten faces, ionisation energies were on average 0.4 eV off in HSE06 and 0.8 in r²SCAN, and up to 1.1 and 1.7 too low (MgO), and seven faces' affinities 0.3 and 0.4 eV off on average, and up to 0.9 and 1.2; the surface energy is untested."}, "notes": ["The band edges are the crystal's own, and leave out the face's states in the gap.", "The cut leaves half of one plane on each side, and a face that ends in a whole plane can have very different values.", "The cut breaks 18.5 Ba–O (3.00 Å) and 9.3 Sr–O (2.41 Å) bonds per nm², for the two new faces together.", "The slab is bare and stoichiometric. A learned potential (PET-OMat) chose its cut and starting positions, from which r²SCAN relaxed it, with its middle held. A reconstruction may have been missed.", "The values leave out spin–orbit coupling.", "The remaining notes are on the crystal's structure and ground state.", "The gap in r²SCAN is typically 20 to 30% too narrow, by our tests."], "caution": "Some of these results are doubtful; see the notes after them.", "structure": {"cell": {"a": 6.113, "c": 14.745}, "sites": [["Ba", "6c", 0, 0, 0.2516], ["Sr", "3a", 0, 0, 0], ["Te", "3b", 0, 0, 0.5], ["O", "18f", 0.0399, 0.4721, 0.2422]], "relaxed_in": "r²SCAN", "starting_structure": "a calculated one from the Materials Project", "slab": {"atoms": 100, "thickness_A": 24.6, "surface_cell": {"a": 6.11, "b": 10.59, "gamma": 90.0}}}, "values": {"surface_energy_J_per_m2": 1.08, "ionisation_energy_eV": 3.4, "electron_affinity_eV": -0.87, "ionisation_energy_hse06_eV": 4.11, "electron_affinity_hse06_eV": -1.17, "gap_at_face_eV": 2.67, "empty_surface_states_below_conduction_bottom_eV": 1.59, "tensile_surface_stress_averaged_over_directions_N_per_m": 1.4, "outer_atoms_move_out_from_slab_middle_A": {"Sr": -0.16}}, "ground_state": {"method": "r²SCAN", "program": "dft", "energy_above_hull_meV_per_atom": 0, "magnetic_order": "none"}, "notes_on_the_results": {"notes": ["The lowest of the face's empty states lies only 0.73 eV under the vacuum level, and so may reach well outside the face."]}, "run_times": {"this_property": ["The learned potential PET-OMat, first guess at the structure, which DFT may not use (10 atoms): 13 s on 4 vCPUs (AMD EPYC).", "The learned potential PET-OMat, screening and relaxations of candidate slabs, 3 runs (at most 128 atoms): from 97 s (1 face) to 10 min (12 faces) on 16 vCPUs (AMD EPYC), summing to 14 min.", "r²SCAN single point, 7 runs (cell with vacuum): from 17 s (60 atoms, 4 k-points) to 57 s (100 atoms, 8 k-points) on 16 vCPUs (AMD EPYC), summing to 3.9 min.", "r²SCAN single point, 4 runs: from 16 s (10 atoms, 96 k-points) to 28 s (20 atoms, 40 k-points) on 4 vCPUs (AMD EPYC), summing to 88 s.", "r²SCAN relaxation in a fixed cell, 5 runs (cell with vacuum): from 30 s (30 atoms, 9 k-points, 6 steps) to 69 s (100 atoms, 6 k-points, 7 steps) on 16 vCPUs (AMD EPYC), summing to 3.4 min.", "r²SCAN single point with band energies, 2 runs (cell with vacuum): 65 s (50 atoms, 16 k-points, bands at 20 k-points) and 2.1 min (100 atoms, 8 k-points, bands at 17 k-points) on 16 vCPUs (AMD EPYC).", "r²SCAN single point with band energies, 2 runs (10 atoms, bands at 1 k-point): 5 s (3×3×3 k-mesh) and 6 s (50 k-points) on 4 vCPUs (AMD EPYC).", "HSE06 single point with band energies (10 atoms, 3×3×3 k-mesh, bands at 4 k-points): 12 s on 16 vCPUs (AMD EPYC).", "HSE06 single point, 2 runs (4 k-points, cell with vacuum): 4.4 min (30 atoms) and 26 min (60 atoms) on 16 vCPUs (AMD EPYC).", "Together these used 15 vCPU-hours.", "These runs were for 3 cuts of its faces together."]}}